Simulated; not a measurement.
{"formula": "Y2GaAs", "space_group": "Cmcm", "property": "relaxed structure and formation energy", "method": {"name": "r²SCAN", "program": "dft", "known_error": "On compounds other than oxides and halides in our tests, it missed measured formation enthalpies by 0.06 eV per atom and volumes by 1.6% on average. Its competing phases and elements may have used any of our builds. Put on one zero, their energies agreed within 0.13 meV per atom in nine of ten, but about one magnetic run in fifty ended in another state."}, "notes": ["A learned potential took the relaxation's first steps, and DFT finished it. No distortion of lower symmetry was looked for, except any that an order of spins or orbitals brings, so the crystal may be unstable against one.", "The hull is built from a list of measured and predicted phases of these elements, in the same method. Most of those were relaxed by a learned potential and then loosely by DFT, which in a few left the potential's cell as it was.", "In our tests the cohesive energies of 22 transition metals missed by 0.4 eV per atom on average, and a compound carries its elements' errors in proportion.", "The states at the Fermi level are averaged over about 0.1 eV.", "A label such as Y1 counts that element's sites, in the structure's order.", "Our list of phases has no other structure of this formula, so none was compared."], "values": {"formation_energy_eV_per_atom": -1.275, "energy_above_hull_meV_per_atom": 15, "cohesive_energy_eV_per_atom": 4.76, "band_gap_eV": 0.0, "states_at_fermi_level_per_eV_per_atom": 0.38, "unenhanced_sommerfeld_coefficient_mJ_per_K2_per_mol_of_atoms": 0.91, "density_g_per_cm3": 5.46, "volume_Å3_per_atom": 24.53, "magnetic_order": "none", "dimensions_of_bonding": 3, "is_polar": false, "nearest_neighbours_Å": {"Ga–Ga": 2.61, "Y–As": 2.81}, "neighbours": {"Y1": "1 As at 2.81 Å, 6 Ga (4 at 3.01 and 2 at 3.11 Å) and 2 Y at 3.60 Å", "Y2": "5 As (1 at 2.87 and 4 at 2.94 Å) and 1 Ga at 3.43 Å [YAs₅ square pyramid]", "Ga": "2 Ga at 2.61 Å (103° apart) and 7 Y (4 at 3.01, 2 at 3.11 and 1 at 3.43 Å)", "As": "6 Y (1 at 2.81, 1 at 2.87 and 4 at 2.94 Å) [AsY₆ octahedron]"}, "lowest_mixture_of_other_formulas": [{"formula": "YAs", "space_group": "Fm-3m", "share_of_atoms": 0.5, "formation_energy_eV_per_atom": -1.816, "structure_is_from": "the Materials Project"}, {"formula": "YGa", "space_group": "Cmcm", "share_of_atoms": 0.5, "formation_energy_eV_per_atom": -0.764, "structure_is_from": "the Materials Project"}], "energy_above_that_mixture_meV_per_atom": 15}, "structure": {"cell": {"a": 4.209, "b": 22.798, "c": 4.091}, "sites": [["Y", "4c", 0, 0.0649, 0.25], ["Y", "4c", 0, 0.314, 0.25], ["Ga", "4c", 0, 0.4644, 0.25], ["As", "4c", 0, 0.188, 0.25]], "relaxed_in": "r²SCAN", "before_relaxation": {"source": "a calculated one from the Alexandria database", "space_group": "Cmcm", "cell": {"a": 4.214, "b": 22.886, "c": 4.101}, "sites": [["Y", "4c", 0, 0.0658, 0.25], ["Y", "4c", 0, 0.3142, 0.25], ["Ga", "4c", 0, 0.4636, 0.25], ["As", "4c", 0, 0.1885, 0.25]]}}, "notes_on_the_results": {"notes": ["Through its 1 As, Y1 shares corners with 5 Y (Y–As–Y 89 to 180°). Through its 5 As, Y2 shares edges with 8 Y, and corners with 9 Y (Y–As–Y 89 to 180°). That count leaves out Ga.", "The formation energy is relative to hcp Y (ferromagnetic in r²SCAN, unlike the real metal; the moments lower that metal by about 40 meV per Y atom), α-Ga and black As (not its usual form).", "The relaxed crystal is itself among the listed phases, one from Alexandria.", "No lower state came from starting with parallel or opposed spins."]}, "run_times": {"relaxation_and_ground_state": ["The learned potential PET-MAD, first guess at the structure, which DFT may not use (8 atoms): 15 s on 4 vCPUs (Intel Xeon).", "r²SCAN single point, 9 runs (8 atoms): from 8 s (168 k-points, light settings) to 20 s (168 k-points, spin-polarised, light settings) on 4 vCPUs (AMD EPYC), summing to 2.2 min.", "r²SCAN single point, 4 runs (16 atoms, spin-polarised, light settings): from 15 s (84 k-points) to 20 s (135 k-points) on 16 vCPUs (AMD EPYC), summing to 67 s.", "r²SCAN relaxation (8 atoms, 243 k-points, 5 steps): 8 s on 16 vCPUs (AMD EPYC).", "r²SCAN single point with band energies (8 atoms, 240 k-points, bands at 207 k-points): 13 s on 16 vCPUs (AMD EPYC).", "Together these used 33 vCPU-minutes."]}}